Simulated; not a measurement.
{"formula": "C6H6N4", "space_group": "P2_1/c", "property": "band gap under pressure", "method": {"name": "r²SCAN+rVV10, from cells of slightly less and more volume with the shape and atoms relaxed, at 0 K", "program": "dft", "known_error": "In our tests of r²SCAN on nine mostly stiff crystals without moments, the gap's dE/d ln V was on average 1.0 eV from the measured one and its dE/dP 7 meV per GPa, though a soft crystal's error per GPa can be many times that."}, "notes": ["Its molecules, chains or layers are only weakly bound to one another, so the modulus, and any slope per GPa, is rough.", "The remaining notes are on the crystal's structure and ground state.", "In a crystal of molecules, the gap in r²SCAN+rVV10 was typically 35 to 45% narrower than by G₀W₀ in our tests."], "structure": {"cell": {"a": 4.806, "b": 9.78, "c": 6.839, "beta": 110.82}, "sites": [["C", "4e", 0.0625, 0.0628, 0.0525], ["C", "4e", 0.0843, 0.2241, 0.6352], ["C", "4e", 0.3467, 0.0879, 0.1903], ["H", "4e", 0.0258, 0.1188, 0.6487], ["H", "4e", 0.4549, 0.7277, 0.6557], ["H", "4e", 0.4605, 0.5232, 0.2489], ["N", "4e", 0.0999, 0.6823, 0.4798], ["N", "4e", 0.3557, 0.2236, 0.2405]], "relaxed_in": "r²SCAN+rVV10", "starting_structure": "a measured one from the Crystallography Open Database"}, "values": {"gap_slope_with_pressure_meV_per_GPa": -149, "gap_slope_with_log_volume_eV": 1.68, "least_direct_gap_slope_with_log_volume_eV": 1.5, "hydrostatic_bulk_modulus_GPa": 11.3}, "ground_state": {"method": "r²SCAN+rVV10", "program": "dft", "energy_above_hull_meV_per_atom": 161, "band_gap_eV": 3.82, "magnetic_order": "none"}, "notes_on_the_results": {"notes": ["With 2% less and more volume (steps of 0.02 in ln V), and the shape and atoms relaxed, the pressure changes by +0.25 and −0.21 GPa, which is a bulk modulus of 11.3 GPa. Each 1% of volume changes a by 0.42%, b by 0.27% and c by 0.59%, and the angles too.", "The r²SCAN+rVV10 gap changes by −34 meV when squeezed and by +33 meV when stretched, so dE/d ln V is 1.68 eV and dE/dP is −148.5 meV per GPa.", "The least direct gap changes by −31 meV when squeezed and by +29 meV when stretched, so its dE/d ln V is 1.50 eV and its dE/dP is −132.5 meV per GPa.", "The remaining notes are on the crystal's structure and ground state.", "Its volume ends 7% smaller than in the measured structure from which it began. The calculation leaves out thermal and zero-point expansion."]}, "run_times": {"this_property": ["r²SCAN+rVV10 relaxation in a fixed cell, 9 runs (32 atoms, 144 k-points): from 14 s (1 step) to 48 s (7 steps) on 16 vCPUs (Intel Xeon), summing to 4.8 min.", "r²SCAN+rVV10 single point with band energies, 3 runs (32 atoms, 40 k-points, bands at 88 k-points): 12 to 16 s each on 16 vCPUs (Intel Xeon), summing to 43 s.", "Together these used 88 vCPU-minutes."]}}